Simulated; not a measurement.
{"formula": "Bi2MgCoO6", "space_group": "P2_1/c", "property": "relaxed structure and formation energy", "method": {"name": "r²SCAN+U (U = 2.3 eV on Co)", "program": "dft", "known_error": "On oxides and halides with a U in our tests, it missed measured formation enthalpies by 0.03 eV per atom and volumes by 1% on average. Its competing phases and elements may have used one too. Put on one zero, their energies agreed within 0.13 meV per atom in nine of ten, but about one magnetic run in fifty ended in another state."}, "notes": ["A learned potential took the relaxation's first steps, and DFT finished it. No distortion of lower symmetry was looked for, except any that an order of spins or orbitals brings, so the crystal may be unstable against one.", "The values with spin–orbit coupling rest on a further run, with no atom moved and the spins started along c. All the others leave it out. In our tests on four compounds of Pb, formation energies lay 0.12 eV per atom below measured enthalpies on average without the coupling, and 0.03 below with it.", "The hull is built from a list of measured and predicted phases of these elements, in the same method. Most of those were relaxed by a learned potential and then loosely by DFT, which in a few left the potential's cell as it was.", "The energies of the metals with a U, and of O₂, F₂ and Cl₂, each have a shift that is fitted to measured formation enthalpies.", "The states at the Fermi level are averaged over about 0.1 eV.", "A label such as O1 counts that element's sites, in the structure's order.", "The formation energy is relative to rhombohedral Bi, hcp Mg, Co's fitted energy and O₂'s fitted energy.", "Our list of phases has no other structure of this formula, so none was compared.", "r²SCAN+U can choose the wrong magnetic order, or give one to a crystal that really has none."], "caution": "Some of these results are doubtful; see the notes after them.", "structure": {"cell": {"a": 5.305, "b": 5.614, "c": 9.285, "beta": 124.82}, "sites": [["Bi", "4e", 0.2335, 0.0582, 0.7433], ["Mg", "2a", 0, 0, 0], ["Co", "2d", 0.5, 0, 0.5], ["O", "4e", 0.1609, 0.184, 0.4607], ["O", "4e", 0.2612, 0.7142, 0.4477], ["O", "4e", 0.3573, 0.0348, 0.2604]], "relaxed_in": "r²SCAN+U (U = 2.3 eV on Co)", "before_relaxation": {"source": "a calculated one from the Alexandria database", "space_group": "P2_1/c", "cell": {"a": 5.366, "b": 5.665, "c": 9.35, "beta": 124.9}, "sites": [["Bi", "4e", 0.2353, 0.0613, 0.7463], ["Mg", "2a", 0, 0, 0], ["Co", "2d", 0.5, 0, 0.5], ["O", "4e", 0.162, 0.1855, 0.4581], ["O", "4e", 0.2645, 0.7128, 0.4495], ["O", "4e", 0.3576, 0.0341, 0.2604]]}}, "values": {"formation_energy_eV_per_atom": -1.561, "energy_above_hull_meV_per_atom": 76, "band_gap_eV": 0.0, "states_at_fermi_level_per_eV_per_atom": 0.33, "unenhanced_sommerfeld_coefficient_mJ_per_K2_per_mol_of_atoms": 0.79, "density_g_per_cm3": 8.74, "volume_Å3_per_atom": 11.35, "magnetic_order": "ferromagnetic", "kind_of_order_is_decided_in_this_method": true, "net_moment_μB_per_formula_unit": 0.84, "formation_energy_with_spin_orbit_eV_per_atom": -1.464, "band_gap_with_spin_orbit_eV": 0.0, "states_at_fermi_level_with_spin_orbit_per_eV_per_atom": 0.35, "dimensions_of_bonding": 3, "is_polar": false, "nearest_neighbours_Å": {"Co–O": 1.91, "Mg–O": 2.06, "Bi–O": 2.25}, "neighbours": {"Bi": "8 O at 2.25 to 2.72 Å [1 more O at 3.16 Å]", "Mg": "6 O (2 at 2.06 and 4 at 2.09 Å) [MgO₆ octahedron, angles 86 to 94°]", "Co": "6 O (2 at 1.91, 2 at 1.92 and 2 at 1.93 Å) [CoO₆ octahedron]", "O1": "1 Co at 1.92 Å, 1 Mg at 2.09 Å and 3 Bi (1 at 2.30, 1 at 2.52 and 1 at 2.68 Å)", "O2": "1 Co at 1.93 Å, 1 Mg at 2.09 Å and 3 Bi (1 at 2.38, 1 at 2.52 and 1 at 2.72 Å)", "O3": "1 Co at 1.91 Å, 1 Mg at 2.06 Å and 2 Bi at 2.25 and 2.36 Å"}, "shortest_distances_of_other_pairs_Å": {"Bi–Mg": 3.1, "Bi–Co": 3.16, "Bi–Bi": 3.77, "Mg–Co": 3.81}, "lowest_mixture_of_other_formulas": [{"formula": "Bi4O7", "space_group": "P-1", "share_of_atoms": 0.55, "formation_energy_eV_per_atom": -1.291, "structure_is_from": "the Materials Project"}, {"formula": "MgCo2O4", "space_group": "Fd-3m", "share_of_atoms": 0.35, "formation_energy_eV_per_atom": -1.78, "structure_is_from": "the Materials Project"}, {"formula": "MgO", "space_group": "Fm-3m", "share_of_atoms": 0.1, "formation_energy_eV_per_atom": -3.047, "structure_is_from": "the Materials Project"}], "energy_above_that_mixture_meV_per_atom": 76}, "notes_on_the_results": {"notes": ["Through its 8 O, Bi shares faces with 1 Mg and 1 Co, edges with 4 Bi, 2 Mg and 2 Co, and corners with 6 Bi, 1 Mg and 1 Co. Through its 6 O, Mg shares faces with 2 Bi, edges with 4 Bi, and corners with 2 Bi and 6 Co. Through its 6 O, Co shares faces with 2 Bi, edges with 4 Bi, and corners with 2 Bi and 6 Mg.", "Occupations of the d shells' natural orbitals, out of 1 for each spin, with U = 2.3 eV on Co: Co, majority 1.00 × 2, 0.99, 0.35 × 2 and minority 0.97, 0.96, 0.95, 0.34, 0.33.", "The crystal comes out as a metal with its U, which suits insulators: a U favours moments, and an order of charges or orbitals that would open a gap can be missed."]}, "run_times": {"relaxation_and_ground_state": ["The learned potential PET-OMat, first guess at the structure, which DFT may not use (20 atoms): 12 s on 4 vCPUs (AMD EPYC).", "r²SCAN+U single point, 12 runs (20 atoms): from 17 s (120 k-points, light settings) to 70 s (36 k-points, spin-polarised) on 4 vCPUs (AMD EPYC), summing to 8.4 min.", "r²SCAN+U single point, 10 runs: from 16 s (20 atoms, 120 k-points, spin-polarised, light settings) to 62 s (40 atoms, 48 k-points, spin-polarised, light settings) on 16 vCPUs (AMD EPYC), summing to 5.4 min.", "r²SCAN+U search for the lowest filling of the orbitals, 2 runs (20 atoms, 12 k-points, spin-polarised, light settings): 7.5 to 8.8 min each on 4 vCPUs (AMD EPYC).", "r²SCAN+U relaxation, 4 runs: from 28 s (20 atoms, 180 k-points, 7 steps) to 1.9 min (20 atoms, 150 k-points, spin-polarised, 10 steps) on 16 vCPUs (AMD EPYC), summing to 4.9 min.", "r²SCAN+U single point with band energies, 2 runs (20 atoms, 392 k-points, spin-polarised): 37 s (bands at 10 k-points) and 63 s (bands at 272 k-points) on 16 vCPUs (AMD EPYC).", "r²SCAN+U single point with density of states (20 atoms, 96 k-points, 768-point k-mesh for the density of states, spin-polarised): 29 s on 16 vCPUs (AMD EPYC).", "r²SCAN+U+SOC single point with density of states (20 atoms, 96 k-points, 768-point k-mesh for the density of states): 9.2 min on 16 vCPUs (AMD EPYC).", "Together these used 7.4 vCPU-hours."]}}